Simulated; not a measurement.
{"material": "amorphous SiO₂/largely crystalline HfO₂ with an oxide layer of 75% Dy and 25% Ca", "family": "dipole layers between amorphous silica and largely crystalline hafnia", "design": {"dopant": "Ca", "codopant": "Dy", "share": 75}, "added_cations_1e14_per_cm2": {"Ca": 1.81, "Dy": 5.44}, "method": "Learned potentials made this structure. NEP89 quenched the two films, and PET-MAD relaxed them, and then, with every mass set to 25 u, melted the middle of the stack at 5000 K, held it at 3200 K for 4.5 ps, cooled it to 1400 K in 9 ps and then to 100 K, and relaxed it. r²SCAN in our DFT code at 500 eV (PAW, Γ point, dipole correction) then relaxed it for up to 12 steps, towards 0.12 eV/Å. Atoms tagged 0 stayed where the potentials put them, and those tagged 2 moved as one body. The undoped stacks' and crystalline oxides' values were calculated beforehand in our DFT code, with the same PAW files. A threshold shift is the vacuum step of a blank, which is the same stack with a layer of HfO₂, less this stack's. The learned potential is poor for open 4f shells, so it melted Y in place of Dy, and only the DFT relaxation tells the two apart. There Dy is trivalent, with its 4f electrons held in the core, so their levels are left out of the gap.", "check_against_measurements": "This method missed its check: for six elements, differences between mean shifts were 0.32 V off, where 0.25 was allowed and predicting no change gives 0.44. That supports a large change's direction, and not its size. The other quantities are unchecked. No measured shift was compared for Ca. Measured with Dy alone, in other stacks: about −0.25 V from a 1 nm cap, of which an unknown share reached the interface (Van Elshocht et al., Journal of Vacuum Science and Technology B 27, 209, 2009).", "limits": "There is no silicon channel, gate metal or fixed charge, and the layer was put at the interface by hand. The potentials have no explicit long-range electrostatics. PET-MAD's energies favour large dipoles more than r²SCAN's do, so it probably exaggerates differences between layers. The slab's free faces can set its gap. The melt's height is fixed by an assumed volume for each oxide, which the added thickness mostly repeats.", "note": "This is one small glass. Its step scatters from glass to glass by 0.6 to 1.2 V, depending on the layer, so only the mean of many is a prediction. A state's shares are as our DFT code divides it among the atoms, and another division would give other shares.", "caution": "Some of these results are doubtful; see the notes after them.", "zero_of_the_shifts": "The blank only adds HfO₂ to HfO₂, which should shift nothing, yet its vacuum step lies 0.26 ± 0.05 V from that of the stack with no layer, for an unknown cause. So the zero of these shifts is unsure by about that much, and those from the blank were mostly more negative than the measured ones.", "threshold_shift_of_all_cells_V": {"mean": -0.595, "standard_error": 0.078, "cells": 128, "mean_from_the_stack_with_no_layer": -0.33}, "r2SCAN": {"vacuum_step_hafnia_less_silica_eV": -1.837, "slab_gap_eV": 3.589, "highest_filled_state_shares": {"O": 0.95, "Si": 0.03, "Hf": 0.0, "Dy": 0.01, "Ca": 0.0}, "lowest_empty_state_shares": {"O": 0.41, "Si": 0.0, "Hf": 0.59, "Dy": 0.0, "Ca": 0.0}, "threshold_shift_V": 0.219, "largest_force_left_eV_per_angstrom": 0.066, "dopants": {"Ca": {"effective_coordination_number": 4.57, "oxygen_bond_angstrom": 2.38, "share_of_its_oxygens_on_Si": 1.0, "share_of_its_oxygens_on_Hf": 0.0}, "Dy": {"effective_coordination_number": 5.83, "oxygen_bond_angstrom": 2.29, "share_of_its_oxygens_on_Si": 0.52, "share_of_its_oxygens_on_Hf": 0.52}}, "Si_O_Si_bridges": 39, "oxygens_on_one_Si": 18, "O_O_bonds": 0}, "structure_from_the_learned_potentials": {"cell_angstrom": [10.5, 10.5, 29.0], "elements": "O O O O O O Si Si O Si Si O Si Si O O O Si O O O O O Si O Si O O O O O O Si O O Si Si Si O Si O O O O Si O O O Si O O Si Si Si O Si O O O Si O Si O O O Si O O O Si O O O Hf O Hf O O Hf O O O O O Hf Hf O O O O O O Hf O Hf O O O O Hf O O O O O O Hf Hf Hf Hf O O Hf O O O Hf Hf O O O Hf O O O Hf Hf Hf O Hf O O O Hf Hf O O Hf O O O O O Hf O Dy Dy O Dy Ca O O O O O Dy O Dy Dy O O O Ca", "tags": "0100101101011100000011111000011001011101100101010000111000100011111111112112211222121222121121121111222111121211222221222121222221211211121121111111111111111111111", "positions_angstrom": [[6.141, 8.973, 7.361], [0.574, 7.206, 14.856], [9.391, 1.949, 9.12], [10.166, 5.298, 6.314], [1.079, 7.987, 10.015], [6.963, 2.756, 8.473], [8.308, 3.189, 9.28], [4.375, 6.743, 16.706], [1.742, 6.793, 5.542], [5.126, 8.552, 10.16], [8.683, 5.002, 6.921], [8.878, 0.567, 11.212], [6.824, 5.238, 12.35], [2.739, 5.182, 12.112], [5.403, 3.307, 6.515], [3.148, 7.397, 7.719], [1.824, 9.548, 8.044], [3.17, 6.574, 6.315], [3.683, 3.306, 8.493], [4.172, 9.455, 9.11], [5.628, 9.234, 11.502], [10.34, 2.939, 11.36], [0.094, 8.35, 12.448], [3.643, 3.143, 10.11], [4.395, 7.046, 10.459], [0.199, 6.823, 6.065], [8.494, 9.266, 6.637], [4.538, 7.1, 5.586], [6.724, 8.22, 5.065], [4.989, 2.464, 10.747], [3.548, 4.62, 10.834], [7.877, 6.436, 6.699], [0.592, 8.653, 8.631], [2.279, 2.401, 10.54], [10.077, 9.801, 9.114], [9.044, 0.434, 9.57], [1.449, 7.94, 11.596], [5.745, 0.775, 14.584], [7.638, 0.006, 8.875], [0.048, 8.566, 14.098], [4.947, 9.018, 19.329], [3.407, 5.007, 6.566], [8.854, 4.558, 8.494], [8.214, 4.805, 13.068], [5.357, 8.448, 6.004], [5.733, 4.009, 12.85], [4.016, 9.436, 6.346], [3.78, 2.106, 13.034], [8.147, 7.855, 5.855], [7.968, 3.675, 6.235], [6.979, 1.038, 6.527], [7.304, 10.127, 7.348], [5.189, 2.457, 12.38], [5.674, 6.216, 9.75], [7.942, 3.034, 10.881], [4.506, 4.257, 7.482], [0.11, 7.644, 7.467], [5.345, 5.358, 8.395], [1.75, 3.984, 12.685], [3.329, 9.028, 7.794], [9.567, 7.525, 5.087], [6.842, 2.643, 6.863], [6.576, 5.266, 10.71], [7.11, 0.533, 15.467], [1.701, 6.357, 11.796], [9.001, 2.152, 11.82], [6.539, 6.759, 12.794], [5.455, 6.468, 15.556], [6.422, 7.669, 9.492], [1.336, 2.59, 11.861], [2.648, 8.8, 12.267], [0.909, 5.517, 17.945], [10.249, 3.602, 23.933], [3.24, 9.375, 18.267], [2.192, 7.952, 19.094], [10.247, 10.292, 22.408], [4.998, 9.174, 22.12], [6.978, 3.763, 15.594], [5.477, 7.233, 19.92], [4.997, 6.452, 21.921], [4.998, 3.922, 22.111], [6.746, 3.602, 23.93], [8.373, 3.581, 18.864], [8.497, 9.177, 22.115], [5.104, 0.715, 19.811], [6.748, 5.04, 22.401], [10.25, 6.408, 23.873], [10.245, 1.158, 23.884], [8.213, 0.662, 18.241], [1.497, 9.172, 22.116], [9.39, 9.047, 17.32], [3.274, 5.245, 20.228], [1.497, 7.7, 23.504], [3.139, 0.006, 20.267], [4.832, 4.054, 19.429], [8.498, 3.927, 22.119], [6.967, 10.459, 20.339], [10.202, 4.64, 15.683], [6.242, 2.434, 19.577], [8.79, 9.213, 19.216], [5.005, 1.201, 21.924], [8.498, 6.454, 21.918], [3.245, 8.848, 23.935], [3.193, 5.716, 16.308], [3.837, 8.276, 16.746], [2.728, 3.217, 15.486], [8.689, 3.699, 14.689], [1.498, 2.453, 23.509], [8.496, 5.81, 19.593], [4.997, 7.701, 23.507], [10.344, 2.359, 19.587], [10.256, 5.079, 20.323], [10.25, 5.038, 22.401], [3.248, 6.405, 23.877], [1.502, 6.449, 21.919], [10.246, 8.849, 23.932], [3.248, 10.286, 22.406], [3.283, 2.233, 17.071], [6.747, 6.408, 23.876], [6.748, 8.85, 23.933], [8.499, 1.207, 21.924], [1.669, 1.534, 19.636], [1.5, 3.92, 22.115], [4.995, 1.909, 15.535], [3.249, 3.599, 23.932], [3.249, 5.038, 22.402], [8.497, 7.704, 23.503], [4.999, 2.454, 23.506], [3.25, 1.157, 23.876], [8.427, 1.776, 19.866], [1.494, 1.2, 21.926], [8.734, 5.66, 17.668], [6.488, 5.229, 20.232], [6.748, 10.292, 22.408], [10.157, 3.739, 17.764], [10.038, 10.377, 20.246], [9.942, 7.442, 19.375], [8.498, 2.454, 23.51], [4.688, 0.719, 17.86], [2.062, 0.501, 17.879], [6.752, 1.16, 23.884], [9.264, 2.396, 16.402], [4.919, 6.301, 18.268], [1.402, 6.278, 19.708], [4.787, 3.603, 17.506], [4.854, 4.331, 15.058], [6.76, 2.16, 17.1], [6.235, 1.426, 13.115], [10.152, 7.025, 16.919], [4.674, 7.8, 13.396], [4.772, 10.019, 14.306], [0.851, 9.848, 14.735], [8.892, 2.116, 13.431], [7.365, 7.659, 19.593], [1.618, 2.957, 18.015], [9.253, 0.154, 15.821], [1.171, 1.291, 12.727], [1.7, 5.1, 14.924], [2.697, 0.147, 13.53], [8.975, 8.928, 14.348], [3.568, 2.458, 19.685], [3.527, 5.618, 13.461], [7.733, 8.74, 12.336]]}, "structure_after_r2SCAN": {"cell_angstrom": [10.5, 10.5, 29.0], "elements": "O O O O O O Si Si O Si Si O Si Si O O O Si O O O O O Si O Si O O O O O O Si O O Si Si Si O Si O O O O Si O O O Si O O Si Si Si O Si O O O Si O Si O O O Si O O O Si O O O Hf O Hf O O Hf O O O O O Hf Hf O O O O O O Hf O Hf O O O O Hf O O O O O O Hf Hf Hf Hf O O Hf O O O Hf Hf O O O Hf O O O Hf Hf Hf O Hf O O O Hf Hf O O Hf O O O O O Hf O Dy Dy O Dy Ca O O O O O Dy O Dy Dy O O O Ca", "tags": "0100101101011100000011111000011001011101100101010000111000100011111111112112211222121222121121121111222111121211222221222121222221211211121121111111111111111111111", "positions_angstrom": [[6.141, 8.973, 7.361], [0.262, 7.164, 14.717], [9.391, 1.949, 9.12], [10.166, 5.298, 6.314], [1.071, 7.939, 9.98], [6.963, 2.756, 8.473], [8.299, 3.183, 9.28], [3.907, 6.676, 16.516], [1.742, 6.793, 5.542], [5.057, 8.533, 10.173], [8.683, 5.002, 6.921], [8.83, 0.535, 11.189], [6.641, 5.185, 12.315], [2.576, 5.137, 12.034], [5.403, 3.307, 6.515], [3.148, 7.397, 7.719], [1.824, 9.548, 8.044], [3.17, 6.574, 6.315], [3.683, 3.306, 8.493], [4.172, 9.455, 9.11], [5.503, 9.207, 11.53], [10.199, 2.962, 11.365], [-0.101, 8.316, 12.327], [3.534, 3.124, 10.072], [4.313, 7.03, 10.404], [0.199, 6.823, 6.065], [8.494, 9.266, 6.637], [4.538, 7.1, 5.586], [6.724, 8.22, 5.065], [4.863, 2.413, 10.686], [3.419, 4.606, 10.775], [7.877, 6.436, 6.699], [0.592, 8.653, 8.631], [2.133, 2.403, 10.412], [10.077, 9.801, 9.114], [9.042, 0.431, 9.56], [1.297, 7.869, 11.575], [5.475, 0.73, 14.473], [7.638, 0.006, 8.875], [-0.199, 8.546, 13.97], [4.371, 8.954, 19.086], [3.407, 5.007, 6.566], [8.854, 4.558, 8.494], [8.046, 4.744, 12.977], [5.357, 8.448, 6.004], [5.538, 3.962, 12.782], [4.016, 9.436, 6.346], [3.588, 2.06, 12.922], [8.147, 7.855, 5.855], [7.968, 3.675, 6.235], [6.979, 1.038, 6.527], [7.304, 10.127, 7.348], [5.015, 2.41, 12.308], [5.619, 6.217, 9.744], [7.843, 2.976, 10.852], [4.506, 4.257, 7.482], [0.11, 7.644, 7.467], [5.345, 5.358, 8.395], [1.629, 3.905, 12.594], [3.329, 9.028, 7.794], [9.567, 7.525, 5.087], [6.842, 2.643, 6.863], [6.479, 5.221, 10.681], [6.809, 0.506, 15.387], [1.468, 6.271, 11.779], [8.893, 2.105, 11.798], [6.361, 6.696, 12.773], [5.074, 6.419, 15.455], [6.4, 7.671, 9.559], [1.208, 2.534, 11.748], [2.481, 8.693, 12.3], [0.448, 5.495, 17.738], [9.686, 3.538, 23.678], [2.698, 9.334, 17.98], [1.591, 7.94, 18.779], [9.684, 10.228, 22.153], [4.434, 9.11, 21.865], [6.627, 3.752, 15.461], [4.948, 7.208, 19.694], [4.434, 6.388, 21.666], [4.435, 3.858, 21.856], [6.182, 3.539, 23.676], [7.833, 3.52, 18.651], [7.934, 9.113, 21.86], [4.556, 0.647, 19.558], [6.184, 4.977, 22.146], [9.687, 6.344, 23.618], [9.682, 1.095, 23.63], [7.742, 0.608, 18.041], [0.933, 9.108, 21.861], [8.943, 8.994, 17.112], [2.716, 5.183, 19.996], [0.933, 7.636, 23.25], [2.58, -0.061, 20.015], [4.301, 4.005, 19.224], [7.935, 3.863, 21.864], [6.412, 10.374, 20.087], [9.834, 4.62, 15.539], [5.718, 2.353, 19.347], [8.261, 9.16, 18.969], [4.442, 1.137, 21.669], [7.934, 6.39, 21.663], [2.681, 8.784, 23.68], [2.781, 5.602, 16.108], [3.326, 8.195, 16.494], [2.322, 3.115, 15.274], [8.36, 3.627, 14.605], [0.934, 2.389, 23.254], [7.945, 5.756, 19.342], [4.434, 7.637, 23.253], [9.826, 2.312, 19.386], [9.711, 5.007, 20.049], [9.686, 4.975, 22.147], [2.685, 6.341, 23.622], [0.939, 6.385, 21.664], [9.682, 8.785, 23.677], [2.684, 10.222, 22.152], [2.798, 2.202, 16.902], [6.183, 6.345, 23.621], [6.184, 8.786, 23.678], [7.935, 1.143, 21.669], [1.136, 1.468, 19.402], [0.936, 3.856, 21.86], [4.684, 1.863, 15.384], [2.685, 3.536, 23.677], [2.685, 4.974, 22.147], [7.933, 7.64, 23.248], [4.436, 2.391, 23.251], [2.687, 1.094, 23.621], [7.902, 1.726, 19.649], [0.93, 1.136, 21.672], [8.271, 5.588, 17.442], [5.95, 5.173, 19.999], [6.184, 10.228, 22.154], [9.7, 3.726, 17.642], [9.5, 10.311, 20.021], [9.404, 7.381, 19.171], [7.935, 2.39, 23.255], [4.106, 0.621, 17.622], [1.489, 0.457, 17.634], [6.189, 1.096, 23.629], [8.883, 2.361, 16.298], [4.375, 6.25, 18.089], [0.85, 6.281, 19.481], [4.321, 3.555, 17.309], [4.485, 4.246, 14.921], [6.362, 2.164, 16.94], [6.041, 1.376, 13.04], [9.683, 6.97, 16.684], [4.511, 7.738, 13.418], [4.533, 9.958, 14.218], [0.602, 9.815, 14.617], [8.735, 2.027, 13.405], [6.821, 7.607, 19.297], [1.138, 2.931, 17.835], [8.931, 0.145, 15.672], [1.014, 1.172, 12.506], [1.31, 5.042, 14.704], [2.472, 0.076, 13.484], [8.725, 8.906, 14.187], [3.058, 2.384, 19.435], [3.34, 5.586, 13.376], [7.594, 8.608, 12.163]]}, "notes_on_the_results": {"known_limit": "Where our DFT code holds a lanthanide's 4f shell in the core, it uses pslibrary's PAW files with an added f projector. That projector was set by agreement with VASP, so a repeat in VASP isn't wholly independent. "}, "run_times": ["melt and quench of 2 cells with the learned potential PET-MAD, 64 runs (163 atoms): 2,611 to 8,496 s each on 4 vCPUs (AMD EPYC, Intel Xeon).", "r²SCAN relaxation in our DFT code, 128 runs (163 atoms): 133 to 1,072 s each on 16 vCPUs (AMD EPYC, Intel Xeon).", "HSE06 single point in our DFT code, 4 runs (163 atoms): 507 to 1,267 s each on 16 vCPUs (AMD EPYC, Intel Xeon)."]}